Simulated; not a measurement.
{"formula": "Ba3YIr2O9", "space_group": "P6_3/mmc", "property": "magnetic moments under pressure", "method": {"name": "r²SCAN, from cells of slightly less and more volume with the shape and atoms relaxed, at 0 K", "program": "dft", "known_error": "In our tests of r²SCAN on three strongly magnetic metals, the net moment's fall with pressure was within 12% of the measured one in two of them, but three times too small in YFe₂, and in 29 crystals whose d ln m/d ln V was 1 or more, another meta-GGA found no magnetic order in half, and typically differed by a factor of two in the rest."}, "notes": ["The values leave out spin–orbit coupling.", "The remaining notes are on the crystal's structure and ground state.", "Without a U, r²SCAN can turn an insulating oxide or halide with moments into a metal.", "r²SCAN can give a metal moments that are too large, or that the real one lacks, and can choose the wrong order."], "caution": "The crystal's structure or ground state is in some doubt; see the notes after the results.", "values": {"log_moment_slope_with_log_volume": 1.55, "hydrostatic_bulk_modulus_GPa": 133}, "structure": {"cell": {"a": 5.885, "c": 14.542}, "sites": [["Ba", "2b", 0, 0, 0.25], ["Ba", "4f", "1/3", "2/3", 0.0926], ["Y", "2a", 0, 0, 0], ["Ir", "4f", "1/3", "2/3", 0.6648], ["O", "6h", 0.5086, 0.0172, 0.25], ["O", "12k", 0.1766, 0.3532, 0.5873]], "relaxed_in": "r²SCAN", "starting_structure": "a calculated one from the Materials Project"}, "ground_state": {"method": "r²SCAN", "program": "dft", "energy_above_hull_meV_per_atom": 0, "magnetic_order": "ferromagnetic", "kind_of_order_is_decided_in_this_method": false}, "notes_on_the_results": {"notes": ["With 2% less and more volume (steps of 0.02 in ln V), and the shape and atoms relaxed, in the same magnetic order, the pressure changes by +2.79 and −2.54 GPa, which is a bulk modulus of 133 GPa. Each 1% of volume changes a by 0.37% and c by 0.26%.", "The integral of the spin density's size, which is 0.07 μB per atom, changes by −3.25% when squeezed and by +2.94% when stretched, so d ln m/d ln V is 1.55. The net moment changes by −0.029 and +0.026 μB per formula unit.", "The remaining notes are on the crystal's structure and ground state.", "The magnetic order is undecided, since the lowest states are too close to rank with confidence.", "Spin–orbit coupling takes the ground state's density of states at the Fermi level from 0.29 to 0.36 per eV per atom."]}, "run_times": {"this_property": ["r²SCAN relaxation in a fixed cell, 5 runs (30 atoms, 324 k-points, spin-polarised): from 43 s (2 steps) to 2.0 min (6 steps) on 16 vCPUs (AMD EPYC), summing to 6.4 min."]}}